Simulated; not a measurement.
{"formula": "LuTaO4", "space_group": "P2/c", "property": "point defect", "of": {"defect": "interstitial Lu"}, "method": {"name": "HSE06 supercell at one k-point, with the atoms held where r²SCAN left them after a search in PBEsol, and corrected for its size", "program": "VASP 6.6.1, with our DFT code for the band gap and the permittivities, and pydefect 0.10.1 for the correction", "known_error": "This sort of defect wasn't checked systematically, but donors' levels deeper than 0.1 eV were 0.3 eV from measured ones on average, and anion vacancies' 0.5 eV."}, "notes": ["Charges from +3 to −1 were calculated, in a supercell of 96 atoms whose images lie 10.9 Å apart. There, at one mean-value k-point, away from Γ, VASP relaxed 14 defect structures with PBEsol, and then, with r²SCAN, the best at each charge that the defect held. A relaxation stops, often at its first step in the second functional, once it is predicted to gain under 4 meV more in the first or 8 meV in the second, and that gain is counted. One that runs out of steps may have up to 50 meV left. The size correction (after Kumagai and Oba) uses a static permittivity of 14 to 26 by axis.", "Each charge's spin was chosen in PBEsol, at a k-point that splits degenerate levels, so a higher one may be the true one. Only its likeliest places were calculated, so a lower one may have been missed. Only the nearest neighbours are listed, so longer bonds may be left out.", "The remaining notes are on the crystal's structure and ground state.", "In a wide-gap oxide of Ti, V, Nb, Ta, Mo or W, the gap in r²SCAN is typically 0 to 15% below the measured edge of absorption, by our tests.", "With spin–orbit coupling a gap in r²SCAN is usually too narrow, so it needn't be nearer the real one than the gap without."], "caution": "Some of these results are doubtful; see the notes after them.", "values": {"host_band_gap_eV": 5.75, "stable_charges": [3, 2, 1, 0, -1], "transition_levels": [{"charges": "+3/+2", "above_valence_band_eV": 4.26, "below_conduction_band_eV": 1.49}, {"charges": "+2/+1", "above_valence_band_eV": 4.48, "below_conduction_band_eV": 1.27}, {"charges": "+1/0", "above_valence_band_eV": 4.92, "below_conduction_band_eV": 0.84}, {"charges": "0/-1", "above_valence_band_eV": 5.19, "below_conduction_band_eV": 0.57}]}, "structure": {"cell": {"a": 5.054, "b": 5.426, "c": 5.232, "beta": 96.04}, "sites": [["Lu", "2e", 0, 0.231, 0.25], ["Ta", "2f", 0.5, 0.6968, 0.25], ["O", "4g", 0.2476, 0.0832, 0.595], ["O", "4g", 0.2669, 0.4328, -0.001]], "relaxed_in": "r²SCAN", "starting_structure": "a calculated one from the Materials Project"}, "ground_state": {"method": "r²SCAN", "program": "our DFT code", "energy_above_hull_meV_per_atom": 0, "magnetic_order": "none"}, "notes_on_the_results": {"notes": ["VASP then ran HSE06 on five of the defect's structures and on the perfect cell, with the atoms held. Those are the states that were stable in r²SCAN or might become so, and the hybrid hasn't tested any other charge. The valence-band top is the perfect cell's highest level, moved by r²SCAN's step from its k-point to the true top, and the gap of 5.8 eV is HSE06's by our DFT code. These values leave out spin–orbit coupling, which narrows the ground state's gap by 0.10 eV.", "As the Fermi level rises through the gap, the defect's charge goes from +3 to +2, then +1, then 0, then −1. (+3/+2) lies 4.26 eV above the valence-band top and 1.49 eV below the conduction-band bottom. (+2/+1) lies 4.48 eV above the valence-band top and 1.27 eV below the conduction-band bottom. (+1/0) lies 4.92 eV above the valence-band top and 0.84 eV below the conduction-band bottom. (0/−1) lies 5.19 eV above the valence-band top and 0.57 eV below the conduction-band bottom.", "Counting from the valence-band top, the study from r²SCAN's energies, in the same gap, has (+3/+2) at 4.09 eV; (+2/+1) at 4.27 eV; (+1/0) at 4.79 eV; (0/−1) at 5.05 eV.", "At a charge of +3, it has 6 O at 2.06 to 2.20 Å. At a charge of +2, with one unpaired electron and 76% of the atoms' spin on two Ta and one Lu, it has 6 O at 2.12 to 2.25 Å. At a charge of +1, it has 8 O at 2.21 to 2.52 Å. At a charge of 0, with one unpaired electron and 77% of the atoms' spin on two Ta and one Lu, it has 8 O at 2.22 to 2.61 Å. At a charge of −1, it has 8 O at 2.24 to 2.66 Å.", "The charge +2 is stable by only 0.11 eV, which is within this method's error, so it may not be stable at all. In such a compound of Ta, HSE06's gap may be too wide as well as too narrow, and the levels' depths err with it."]}, "run_times": {"this_property": ["Our DFT code, r²SCAN single point (12 atoms, 72 k-points): 11 s on 4 vCPUs (Intel Xeon).", "Our DFT code, HSE06 single point with band energies (12 atoms, 40 k-points, bands at 5 k-points): 46 s on 16 vCPUs (AMD EPYC).", "Our DFT code, r²SCAN single point with band energies (12 atoms, 126 k-points, bands at 4 k-points): 14 s on 4 vCPUs (Intel Xeon Platinum 8259CL).", "Our DFT code, r²SCAN DFPT Γ-point phonons, permittivity and Born charges with their ground state (12 atoms, 72 k-points, further k-points of its own for the field's response): 4 s on one H100 GPU.", "pydefect, finite-size charge corrections, 20 runs: 2 to 4 s each on 4 vCPUs, summing to 49 s.", "Its runs, timed or not, include those on the perfect crystal, and the semilocal search for the defect's structures."]}}